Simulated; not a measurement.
{"formula": "CuTe", "space_group": "P4/nmm", "property": "plasma frequency and Fermi velocity", "method": {"name": "r²SCAN+rVV10", "program": "The DFT code and BoltzTraP2 26.3.1", "known_error": "In our tests on 28 metals, its plasma frequencies missed the measured ones by 13% in the median and were mostly too high, most of all in the magnets Fe and FeSn, at 1.7 and 2.6 times the measured."}, "notes": ["BoltzTraP2 interpolated the bands from 220 irreducible k-points. The sums over the Fermi surface are at 300 K, without spin–orbit coupling. The plasma frequency is Drude's, unscreened. All electrons are taken to have one mean free path λ, which isn't calculated. Correlations that make electrons heavier are left out."], "values": {"plasma_frequency_eV": 4.85, "rms_fermi_velocity_1e5_m_per_s": 6.35, "resistivity_times_mean_free_path_1e-16_ohm_m2": 13.8, "lowest_plasma_frequency_eV": 3.72, "highest_plasma_frequency_eV": 5.32, "resistivity_times_mean_free_path_along_best_axis_1e-16_ohm_m2": 11.7, "resistivity_times_mean_free_path_along_worst_axis_1e-16_ohm_m2": 21.3}, "structure": {"origin_choice": 2, "cell": {"a": 3.812, "c": 6.241}, "sites": [["Cu", "2a", 0.75, 0.25, 0], ["Te", "2c", 0.25, 0.25, 0.2793]], "relaxed_in": "r²SCAN+rVV10", "starting_structure": "a calculated one from the Alexandria database"}, "ground_state": {"method": "r²SCAN+rVV10", "program": "dft", "energy_above_hull_meV_per_atom": 0, "magnetic_order": "none"}, "notes_on_the_results": {"notes": ["The plasma frequency is 5.32 eV in the ab plane and 3.72 along c, with a root mean square of 4.85. On their own k-mesh, these sums have 0.50 states per eV and atom at the Fermi level.", "The resistivity times λ is 11.7 × 10⁻¹⁶ Ω m² in the ab plane and 21.3 along c, with a harmonic mean of 13.8."]}, "run_times": {"this_property": ["r²SCAN+rVV10 single point with band energies, 3 runs (4 atoms, 500 k-points): from 9 s (bands at 320 k-points) to 18 s (bands at 90 k-points) on 4 vCPUs, summing to 42 s.", "BoltzTraP2, band interpolation and Boltzmann transport, 2 runs (4 atoms, 4 bands): 6 s (220 irreducible k-points) and 7 s (90 irreducible k-points) on 4 vCPUs (AMD EPYC).", "Together these used 3.7 vCPU-minutes."]}}